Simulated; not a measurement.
{"subject": "Diffusion of Mg along the coincidence interface of Rh(111) with β-Si3N4(0001)", "series": ["Solutes and the host's own atoms diffusing along the coincidence interface of Rh(111) with β-Si3N4(0001), in which the moving element changes", "Diffusion of Mg along interfaces of Rh (fcc), in which the liner or cap changes"], "method": "Plane-wave PAW r²SCAN, at a cutoff of 510 eV, with no spin–orbit coupling, zero-point energy, tunnelling or entropy. The periodic cell has 293 sites and one defect, 13.4 Å from its images. Its size is fixed, as are the atoms at its second interface, 10.7 Å away through the Rh and 12.0 Å on the other side. The perfect crystal's cell has 108 sites, and meshes that are about as dense. A learned potential proposed the defect's forms and the hops between them, some of several atoms at once, from 4.4 Å into the Rh, where heights are negative, to 1.0 Å beyond the interface. The guest wasn't tried on the sites of the Si3N4 or inside that, where it may lie lower. An optimiser of ours then relaxed on r²SCAN's forces the forms that might be lowest, and the forms and saddles of the lowest routes, aiming at 0.03 eV/Å, on 2 k-points and with a Gaussian smearing of 0.25 eV. Those runs had no spin. It passed by those of the host's hops that the potential, corrected by the case's DFT results, put about 0.3 eV or more under their route's top. Hops in which atoms pass from site to site in a ring round the cell were left out. Each relaxed hop was traced from end to end, in steps that move no atom by more than about 1 Å, so a short one may have no points but its ends and its top. No frequencies were calculated. Each energy is a single point on 19 k-points, with a search for lower electronic states, extrapolated from a smearing of 0.15 eV. There the program solves a few k-points and interpolates to the rest, and the search's trials take a coarser mesh. The other methods are such single points on r²SCAN's deciding structures, on 19 k-points, scaled to their own volume of Rh: PBEsol (480 eV, lengths × 0.9943) and RPBE (480 eV, lengths × 1.0142). Lengths, charges and moments are r²SCAN's. A route is a chain of hops that carries Mg on without end, at least partly along the named direction, and its migration barrier is its highest point over that defect's lowest form. A guest and its vacancy or extra atom travel together, within about half the cell's width, so routes on which they part are left out. Each activation energy counts from the lowest state in its own cell, so where the interface binds the mover it can have a higher one than the crystal and still carry more. An activation energy adds the cost of forming that defect from the lowest state of Mg in the same cell, with the host's atoms taken from or given to the perfect crystal.", "known_errors": "In random cases without a gap, a second search, twice as hard and on another potential, changed the easiest direction's value by 0.03 eV on average (2% of the mean value), and by over 0.1 eV in 4 of 32, and the other direction's by 0.02 eV on average (1% of the mean value), and by over 0.1 eV in 3 of 32. In tests, mostly of metals' grain boundaries, a new search in a cell of about twice the area changed the easiest direction's value by 0.15 eV on average (8% of the mean value), and by over 0.1 eV in 7 of 12, and the other direction's by 0.13 eV on average (6% of the mean value), and by over 0.1 eV in 3 of 11. One ordered boundary or interface at 0 K isn't a real one, which is more disordered and has many routes.", "lab_check": "This sort missed its lab check, of activation energies along wires' interfaces. Differences between liners or caps were off by 0.39 eV, or 128% of their measured size. Real liners and caps are often amorphous, and ours are crystals.", "clean_interface": {"method": "r²SCAN", "surface_cells_of_wire_and_partner": [25, 3], "angle_between_their_shortest_lattice_vectors_deg": 30.0, "wire_strain_percent": 0, "partner_principal_strains_percent": [2.0, 2.0], "wire_thickness_A": 10.7, "partner_thickness_A": 12.0, "wire_atoms_in_a_full_layer": 25, "wire_atoms_added_at_the_interface": 0, "wires_outer_layers": [{"atoms": 25, "spacing_from_the_partners_first_layer_A": 1.95}], "pairs_across_the_interface": {"Rh-N": {"shortest_A": 2.08, "within_2.56_A": {"pairs_per_nm2": 11.5, "mean_A": 2.2}}, "Rh-Si": {"shortest_A": 2.26, "within_3.04_A": {"pairs_per_nm2": 19.2, "mean_A": 2.67}}}, "work_of_separation_J_m2": 2.5, "work_of_parting_one_layer_within_the_wire_J_m2": 3.88, "found_by": "learned potentials' searches over translations and the number of the wire's atoms, with the lowest forms relaxed in r²SCAN. The orientation and termination were chosen, and the interface was kept sharp."}, "doubts": ["Some of these results are doubtful; see the notes after them."], "in_the_perfect_crystal": [{"defect": "Mg on a site", "searched": {"PET-MAD": {"starts": 5, "forms": 1}, "r²SCAN": {"forms": 1}}, "forms": [{"form": "A", "Mg": {"neighbours_A": {"Rh": [2.7, 2.7, 2.7, 2.7, 2.7, 2.7, 2.7, 2.7, 2.7, 2.7, 2.7, 2.7]}, "next_atom_beyond_those_A": 3.78, "Voronoi_volume_A3": 14.0, "from_the_nearest_Rh_site_A": 0.0, "Bader_charge_e": 1.62}, "over_the_lowest_form_eV": {"r²SCAN": 0.0}}], "lowest_form_over_the_lowest_state_of_Mg_here_eV": {"r²SCAN": 0.0, "PBEsol": 0.0, "RPBE": 0.0}}, {"defect": "Mg in place of Rh, with one Rh vacancy", "searched": {"PET-MAD": {"starts": 20, "forms": 7, "paths": 19}, "r²SCAN": {"forms": 6, "paths": 2, "further_tops_looked_at": 5}}, "forms": [{"form": "A", "Mg": {"neighbours_A": {"Rh": [2.69, 2.69, 2.69, 2.69, 2.71, 2.71, 2.72, 2.72, 2.72, 2.72, 2.73, 2.76]}, "next_atom_beyond_those_A": 3.75, "Voronoi_volume_A3": 14.1, "from_the_nearest_Rh_site_A": 0.04, "Bader_charge_e": 1.62}, "emptiest_Rh_site_before_it_was_emptied": {"neighbours_A": {"Rh": [2.69, 2.69, 2.69, 2.69, 2.69, 2.69, 2.69, 2.69, 2.69, 2.69, 2.69, 2.69]}, "next_atom_beyond_those_A": 3.8, "Voronoi_volume_A3": 13.7}, "nearest_atom_to_that_site_now_A": 2.61, "Mg_to_that_A": 5.33, "over_the_lowest_form_eV": {"r²SCAN": 0.0}}, {"form": "B", "Mg": {"neighbours_A": {"Rh": [2.66, 2.66, 2.66, 2.66, 2.69, 2.69, 2.76, 2.76, 2.76, 2.76, 2.82]}, "next_atom_beyond_those_A": 3.64, "Voronoi_volume_A3": 15.4, "from_the_nearest_Rh_site_A": 0.14, "Bader_charge_e": 1.61}, "emptiest_Rh_site_before_it_was_emptied": {"neighbours_A": {"Rh": [2.69, 2.69, 2.69, 2.69, 2.69, 2.69, 2.69, 2.69, 2.69, 2.69, 2.69, 2.69]}, "next_atom_beyond_those_A": 3.8, "Voronoi_volume_A3": 13.7}, "nearest_atom_to_that_site_now_A": 2.55, "Mg_to_that_A": 2.55, "over_the_lowest_form_eV": {"r²SCAN": 0.04}}, {"form": "C", "Mg": {"neighbours_A": {"Rh": [2.7, 2.7, 2.7, 2.7, 2.7, 2.7, 2.7, 2.7, 2.7, 2.7, 2.71, 2.71]}, "next_atom_beyond_those_A": 3.78, "Voronoi_volume_A3": 14.0, "from_the_nearest_Rh_site_A": 0.0, "Bader_charge_e": 1.62}, "emptiest_Rh_site_before_it_was_emptied": {"neighbours_A": {"Rh": [2.69, 2.69, 2.69, 2.69, 2.69, 2.69, 2.69, 2.69, 2.69, 2.69, 2.69, 2.69]}, "next_atom_beyond_those_A": 3.8, "Voronoi_volume_A3": 13.7}, "nearest_atom_to_that_site_now_A": 2.64, "Mg_to_that_A": 6.58, "over_the_lowest_form_eV": {"r²SCAN": 0.08}}, {"form": "D", "Mg": {"neighbours_A": {"Rh": [2.69, 2.69, 2.7, 2.7, 2.7, 2.71, 2.71, 2.71, 2.71, 2.71, 2.72, 2.72]}, "next_atom_beyond_those_A": 3.78, "Voronoi_volume_A3": 14.0, "from_the_nearest_Rh_site_A": 0.01, "Bader_charge_e": 1.61}, "emptiest_Rh_site_before_it_was_emptied": {"neighbours_A": {"Rh": [2.69, 2.69, 2.69, 2.69, 2.69, 2.69, 2.69, 2.69, 2.69, 2.69, 2.69, 2.69]}, "next_atom_beyond_those_A": 3.8, "Voronoi_volume_A3": 13.7}, "nearest_atom_to_that_site_now_A": 2.63, "Mg_to_that_A": 4.65, "over_the_lowest_form_eV": {"r²SCAN": 0.08}}], "lowest_form_over_the_lowest_state_of_Mg_here_eV": {"r²SCAN": 1.74, "PBEsol": 1.97, "RPBE": 1.64}, "main_hops": [{"hop": 1, "between_forms": ["B", "B"], "atoms_that_move_A": [["Mg", 2.4]], "Mg_at_the_top": {"neighbours_A": {"Rh": [2.46, 2.47, 2.47, 2.47]}, "next_atom_beyond_those_A": 2.95, "Voronoi_volume_A3": 17.4, "Bader_charge_e": 1.6}, "top_over_its_two_ends_eV": {"r²SCAN": [0.67, 0.67]}, "top_over_the_lowest_form_eV": {"r²SCAN": 0.71}}, {"hop": 2, "between_forms": ["B", "D"], "atoms_that_move_A": [["Rh", 2.59]], "Rh_at_the_top": {"neighbours_A": {"Rh": [2.46, 2.46, 2.47, 2.47, 2.87, 2.91, 2.93, 2.93]}, "next_atom_beyond_those_A": 3.41, "Voronoi_volume_A3": 17.2, "Bader_charge_e": 0.05}, "top_over_its_two_ends_eV": {"r²SCAN": [1.81, 1.77]}, "top_over_the_lowest_form_eV": {"r²SCAN": 1.85}}], "lowest_route_in_any_direction": {"hops_in_a_repeat": 7, "repeat_A": 2.69, "highest_hop": 2, "migration_barrier_eV": {"r²SCAN": 1.85, "PBEsol": 1.95, "RPBE": 1.68}}}, {"defect": "Mg as an interstitial, or on a site beside an interstitial Rh atom", "not_calculated": "The learned potential put this defect's forms, and any routes that it found, over 1 eV above another's."}], "at_the_interface": [{"defect": "Mg on a site", "searched": {"PET-MAD": {"starts": 34, "forms": 18}, "r²SCAN": {"forms": 3}}, "forms": [{"form": "A", "Mg": {"height_A": -0.17, "neighbours_A": {"N": [2.29, 2.71, 2.72, 2.72], "Rh": [2.64, 2.64, 2.64, 2.85, 2.85, 2.85], "Si": [3.05, 3.06, 3.06]}, "next_atom_beyond_those_A": 3.36, "Voronoi_volume_A3": 15.3, "from_the_nearest_Rh_site_A": 0.89, "Bader_charge_e": 1.65}, "over_the_lowest_form_eV": {"r²SCAN": 0.0}}, {"form": "B", "Mg": {"height_A": -0.51, "neighbours_A": {"N": [2.5, 2.69, 3.08], "Rh": [2.68, 2.69, 2.73, 2.73, 2.85, 2.85, 3.03, 3.09, 3.17], "Si": [2.86, 3.1]}, "next_atom_beyond_those_A": 3.27, "Voronoi_volume_A3": 15.5, "from_the_nearest_Rh_site_A": 0.55, "Bader_charge_e": 1.65}, "over_the_lowest_form_eV": {"r²SCAN": 0.01}}], "lowest_form_over_the_lowest_state_of_Mg_here_eV": {"r²SCAN": 0.0, "PBEsol": 0.0, "RPBE": 0.0}}, {"defect": "Mg in place of Rh, with one Rh vacancy", "searched": {"PET-MAD": {"starts": 292, "forms": 257, "paths": 329}, "r²SCAN": {"forms": 19, "paths": 16, "further_tops_looked_at": 5}}, "forms": [{"form": "A", "Mg": {"height_A": -0.2, "neighbours_A": {"N": [2.24, 2.41]}, "next_atom_beyond_those_A": 2.65, "Voronoi_volume_A3": 16.6, "from_the_nearest_Rh_site_A": 0.99, "Bader_charge_e": 1.65}, "emptiest_Rh_site_before_it_was_emptied": {"height_A": -0.85, "neighbours_A": {"N": [2.32, 2.78], "Si": [2.41, 2.8], "Rh": [2.55, 2.63, 2.66, 2.68, 2.71, 2.77, 2.85, 2.88, 2.94]}, "next_atom_beyond_those_A": 3.52, "Voronoi_volume_A3": 13.5}, "nearest_atom_to_that_site_now_A": 2.16, "Mg_to_that_A": 2.16, "over_the_lowest_form_eV": {"r²SCAN": 0.0}}, {"form": "B", "Mg": {"height_A": -0.7, "neighbours_A": {"N": [2.04]}, "next_atom_beyond_those_A": 2.64, "Voronoi_volume_A3": 15.2, "from_the_nearest_Rh_site_A": 0.22, "Bader_charge_e": 1.64}, "emptiest_Rh_site_before_it_was_emptied": {"height_A": -1.06, "neighbours_A": {"N": [2.18], "Si": [2.34]}, "next_atom_beyond_those_A": 2.64, "Voronoi_volume_A3": 13.1}, "nearest_atom_to_that_site_now_A": 2.08, "Mg_to_that_A": 5.38, "over_the_lowest_form_eV": {"r²SCAN": 0.59}}, {"form": "C", "Mg": {"height_A": -0.67, "neighbours_A": {"N": [2.05]}, "next_atom_beyond_those_A": 2.68, "Voronoi_volume_A3": 15.4, "from_the_nearest_Rh_site_A": 0.26, "Bader_charge_e": 1.64}, "emptiest_Rh_site_before_it_was_emptied": {"height_A": -0.9, "neighbours_A": {"N": [2.47], "Si": [2.49], "Rh": [2.64, 2.64, 2.67, 2.71, 2.71, 2.73, 2.74, 2.78, 2.81]}, "next_atom_beyond_those_A": 3.33, "Voronoi_volume_A3": 15.0}, "nearest_atom_to_that_site_now_A": 2.48, "Mg_to_that_A": 4.51, "over_the_lowest_form_eV": {"r²SCAN": 0.74}}, {"form": "D", "Mg": {"height_A": -0.65, "neighbours_A": {"N": [2.07]}, "next_atom_beyond_those_A": 2.65, "Voronoi_volume_A3": 17.7, "from_the_nearest_Rh_site_A": 0.38, "Bader_charge_e": 1.63}, "emptiest_Rh_site_before_it_was_emptied": {"height_A": -0.9, "neighbours_A": {"N": [2.08]}, "next_atom_beyond_those_A": 2.64, "Voronoi_volume_A3": 14.3}, "nearest_atom_to_that_site_now_A": 2.19, "Mg_to_that_A": 2.41, "over_the_lowest_form_eV": {"r²SCAN": 1.35}}, {"form": "E", "Mg": {"height_A": -0.6, "neighbours_A": {"N": [2.08]}, "next_atom_beyond_those_A": 2.63, "Voronoi_volume_A3": 17.6, "from_the_nearest_Rh_site_A": 0.45, "Bader_charge_e": 1.64}, "emptiest_Rh_site_before_it_was_emptied": {"height_A": -0.9, "neighbours_A": {"N": [2.08]}, "next_atom_beyond_those_A": 2.64, "Voronoi_volume_A3": 14.3}, "nearest_atom_to_that_site_now_A": 2.19, "Mg_to_that_A": 2.36, "over_the_lowest_form_eV": {"r²SCAN": 1.36}}], "lowest_form_over_the_lowest_state_of_Mg_here_eV": {"r²SCAN": 0.46, "PBEsol": 0.59, "RPBE": 0.42}, "main_hops": [{"hop": 1, "between_forms": ["D", "E"], "atoms_that_move_A": [["Mg", 2.06]], "Mg_at_the_top": {"height_A": -0.12, "neighbours_A": {"N": [2.26, 2.39, 2.64], "Rh": [2.61, 2.64], "Si": [2.78]}, "next_atom_beyond_those_A": 3.13, "Voronoi_volume_A3": 17.9, "Bader_charge_e": 1.66}, "top_over_its_two_ends_eV": {"r²SCAN": [0.16, 0.15]}, "top_over_the_lowest_form_eV": {"r²SCAN": 1.51}}, {"hop": 2, "between_forms": ["one that isn't listed", "one that isn't listed"], "atoms_that_move_A": [["Rh", 2.9]], "Rh_at_the_top": {"height_A": -1.07, "neighbours_A": {"N": [2.3, 2.69], "Si": [2.36], "Rh": [2.44, 2.51, 2.7, 2.86], "Mg": [2.9]}, "next_atom_beyond_those_A": 3.01, "Voronoi_volume_A3": 16.0, "Bader_charge_e": -0.02}, "top_over_the_lowest_form_eV": {"r²SCAN": 2.16}}, {"hop": 3, "between_forms": ["B", "one that isn't listed"], "atoms_that_move_A": [["Rh", 2.74]], "Rh_at_the_top": {"height_A": -1.03, "neighbours_A": {"N": [2.21], "Si": [2.23]}, "next_atom_beyond_those_A": 2.46, "Voronoi_volume_A3": 15.7, "Bader_charge_e": -0.28}, "top_over_the_lowest_form_eV": {"r²SCAN": 2.16}}, {"hop": 4, "between_forms": ["one that isn't listed", "one that isn't listed"], "atoms_that_move_A": [["Rh", 1.63]], "Rh_at_the_top": {"height_A": -0.69, "neighbours_A": {"N": [2.02]}, "next_atom_beyond_those_A": 2.5, "Voronoi_volume_A3": 15.9, "Bader_charge_e": 0.04}, "top_over_the_lowest_form_eV": {"r²SCAN": 2.17}}, {"hop": 5, "between_forms": ["B", "C"], "atoms_that_move_A": [["Rh", 2.81]], "Rh_at_the_top": {"height_A": -1.24, "neighbours_A": {"Si": [2.27], "Rh": [2.45, 2.51, 2.58, 2.7, 2.78]}, "next_atom_beyond_those_A": 3.0, "Voronoi_volume_A3": 17.0, "Bader_charge_e": -0.49}, "top_over_its_two_ends_eV": {"r²SCAN": [1.61, 1.46]}, "top_over_the_lowest_form_eV": {"r²SCAN": 2.2}}], "lowest_route_along_[-101]": {"hops_in_a_repeat": 29, "repeat_A": {"[-101]": 6.72, "[1-21]": 11.64}, "highest_hop": 5, "migration_barrier_eV": {"r²SCAN": 2.2, "PBEsol": 2.54, "RPBE": 1.96}}, "lowest_route_along_[1-21]": {"hops_in_a_repeat": 29, "repeat_A": {"[-101]": 6.72, "[1-21]": 11.64}, "highest_hop": 5, "migration_barrier_eV": {"r²SCAN": 2.2, "PBEsol": 2.54, "RPBE": 1.96}}}, {"defect": "Mg as an interstitial, or on a site beside an interstitial Rh atom", "searched": {"PET-MAD": {"starts": 272, "forms": 86, "paths": 449}, "r²SCAN": {"forms": 13, "paths": 7, "further_tops_looked_at": 2}}, "forms": [{"form": "A", "Mg": {"height_A": -0.18, "neighbours_A": {"N": [2.3, 2.61, 2.7, 2.7], "Rh": [2.65, 2.65, 2.66, 2.83, 2.84, 2.85], "Si": [3.04, 3.05, 3.06]}, "next_atom_beyond_those_A": 3.36, "Voronoi_volume_A3": 15.2, "from_the_nearest_Rh_site_A": 0.88, "Bader_charge_e": 1.65}, "Rh_atom_farthest_off_a_site": {"height_A": 0.97, "neighbours_A": {"N": [2.05, 2.18, 2.2]}, "next_atom_beyond_those_A": 2.44, "Voronoi_volume_A3": 14.1, "from_the_nearest_Rh_site_A": 2.41}, "Mg_to_that_A": 4.54, "host_atoms_well_off_their_sites": 2, "over_the_lowest_form_eV": {"r²SCAN": 0.0}}, {"form": "B", "Mg": {"height_A": -0.7, "neighbours_A": {"N": [2.02]}, "next_atom_beyond_those_A": 2.57, "Voronoi_volume_A3": 15.0, "from_the_nearest_Rh_site_A": 0.28, "Bader_charge_e": 1.63}, "Rh_atom_farthest_off_a_site": {"height_A": 1.11, "neighbours_A": {"N": [2.05, 2.12, 2.2], "Rh": [2.44]}, "next_atom_beyond_those_A": 2.71, "Voronoi_volume_A3": 14.3, "from_the_nearest_Rh_site_A": 2.09}, "Mg_to_that_A": 3.75, "host_atoms_well_off_their_sites": 2, "over_the_lowest_form_eV": {"r²SCAN": 1.53}}, {"form": "C", "Mg": {"height_A": -1.36, "neighbours_A": {"Rh": [2.35, 2.45, 2.49, 2.62, 2.65, 2.66, 2.7, 2.73, 2.79], "Si": [2.75], "N": [2.89]}, "next_atom_beyond_those_A": 3.07, "Voronoi_volume_A3": 13.2, "from_the_nearest_Rh_site_A": 0.52, "Bader_charge_e": 1.6}, "Rh_atom_farthest_off_a_site": {"height_A": 0.73, "neighbours_A": {"N": [2.18, 2.26, 2.58], "Mg": [2.35], "Si": [2.5, 2.69], "Rh": [2.57]}, "next_atom_beyond_those_A": 2.85, "Voronoi_volume_A3": 14.0, "from_the_nearest_Rh_site_A": 1.84}, "Mg_to_that_A": 2.35, "host_atoms_well_off_their_sites": 1, "over_the_lowest_form_eV": {"r²SCAN": 1.61}}, {"form": "D", "Mg": {"height_A": -1.14, "neighbours_A": {"N": [2.26], "Rh": [2.38, 2.55, 2.58, 2.58, 2.64, 2.76, 2.81, 2.81, 2.81]}, "next_atom_beyond_those_A": 2.96, "Voronoi_volume_A3": 13.4, "from_the_nearest_Rh_site_A": 0.34, "Bader_charge_e": 1.62}, "Rh_atom_farthest_off_a_site": {"height_A": 0.66, "neighbours_A": {"N": [2.08, 2.1, 2.14, 2.56], "Si": [2.31, 2.45, 2.7], "Mg": [2.38], "Rh": [2.46, 2.64]}, "next_atom_beyond_those_A": 3.18, "Voronoi_volume_A3": 11.2, "from_the_nearest_Rh_site_A": 2.04}, "Mg_to_that_A": 2.38, "host_atoms_well_off_their_sites": 1, "over_the_lowest_form_eV": {"r²SCAN": 2.47}}, {"form": "E", "Mg": {"height_A": -1.34, "neighbours_A": {"N": [2.28], "Rh": [2.33, 2.49, 2.5, 2.51, 2.57, 2.65, 2.76, 2.79, 2.82, 2.98]}, "next_atom_beyond_those_A": 3.48, "Voronoi_volume_A3": 12.8, "from_the_nearest_Rh_site_A": 0.48, "Bader_charge_e": 1.61}, "Rh_atom_farthest_off_a_site": {"height_A": 0.59, "neighbours_A": {"N": [1.99, 2.16, 2.23, 2.63], "Mg": [2.33], "Si": [2.37, 2.5, 2.6], "Rh": [2.5, 2.62]}, "next_atom_beyond_those_A": 3.15, "Voronoi_volume_A3": 11.3, "from_the_nearest_Rh_site_A": 1.86}, "Mg_to_that_A": 2.33, "host_atoms_well_off_their_sites": 2, "over_the_lowest_form_eV": {"r²SCAN": 3.24}}], "lowest_form_over_the_lowest_state_of_Mg_here_eV": {"r²SCAN": 0.52, "PBEsol": 0.48, "RPBE": 0.56}, "main_hops": [{"hop": 1, "between_forms": ["C", "D"], "atoms_that_move_A": [["Mg", 2.48], ["Rh", 2.01], ["Rh", 1.92]], "Mg_at_the_top": {"height_A": -1.14, "neighbours_A": {"N": [2.28], "Rh": [2.4, 2.43, 2.47, 2.52, 2.58, 2.79], "Si": [2.89]}, "next_atom_beyond_those_A": 3.1, "Voronoi_volume_A3": 14.4, "Bader_charge_e": 1.6}, "top_over_its_two_ends_eV": {"r²SCAN": [1.75, 0.89]}, "top_over_the_lowest_form_eV": {"r²SCAN": 3.36}}, {"hop": 2, "between_forms": ["E", "D"], "atoms_that_move_A": [["Si", 1.22]], "Si_at_the_top": {"height_A": 0.95, "neighbours_A": {"N": [1.72, 1.76]}, "next_atom_beyond_those_A": 2.12, "Voronoi_volume_A3": 9.6, "Bader_charge_e": 2.37}, "top_over_its_two_ends_eV": {"r²SCAN": [0.28, 1.05]}, "top_over_the_lowest_form_eV": {"r²SCAN": 3.52}}, {"hop": 3, "between_forms": ["E", "B"], "atoms_that_move_A": [["Rh", 4.25], ["Rh", 0.86]], "Rh_at_the_top": {"height_A": 0.6, "neighbours_A": {"N": [1.98, 2.3, 2.6], "Mg": [2.27], "Si": [2.36, 2.44, 2.65], "Rh": [2.64]}, "next_atom_beyond_those_A": 2.74, "Voronoi_volume_A3": 12.3, "Bader_charge_e": -0.17}, "top_over_its_two_ends_eV": {"r²SCAN": [0.29, 2.01]}, "top_over_the_lowest_form_eV": {"r²SCAN": 3.54}}], "lowest_route_along_[-101]": {"hops_in_a_repeat": 22, "repeat_A": {"[-101]": 6.72, "[1-21]": 11.64}, "highest_hop": 3, "migration_barrier_eV": {"r²SCAN": 3.54, "PBEsol": 3.61, "RPBE": 3.17}}, "lowest_route_along_[1-21]": {"hops_in_a_repeat": 22, "repeat_A": {"[-101]": 6.72, "[1-21]": 11.64}, "highest_hop": 3, "migration_barrier_eV": {"r²SCAN": 3.54, "PBEsol": 3.61, "RPBE": 3.17}}}], "result": {"in the perfect crystal": {"carried_in_r²SCAN_by": "Mg in place of Rh, with one Rh vacancy", "activation_energy_eV": {"r²SCAN": 3.59, "PBEsol": 3.92, "RPBE": 3.31}}, "along [-101]": {"carried_in_r²SCAN_by": "Mg in place of Rh, with one Rh vacancy", "activation_energy_eV": {"r²SCAN": 2.66, "PBEsol": 3.13, "RPBE": 2.38}}, "along [1-21]": {"carried_in_r²SCAN_by": "Mg in place of Rh, with one Rh vacancy", "activation_energy_eV": {"r²SCAN": 2.66, "PBEsol": 3.13, "RPBE": 2.38}}, "segregation_energy_eV_negative_if_bound": {"r²SCAN": -0.88, "PBEsol": -1.06, "RPBE": -0.79}, "easiest_top_over_the_lowest_state_in_the_perfect_crystal_eV": {"r²SCAN": 1.78, "PBEsol": 2.07, "RPBE": 1.58}, "easiest_direction_less_the_perfect_crystal_eV": {"r²SCAN": -0.94, "PBEsol": -0.79, "RPBE": -0.94}, "agreement": "The methods agree on the sign. In r²SCAN, PBEsol and RPBE the activation energy is lower along the interface. They span 0.15 eV, or 16% of the largest.", "with_the_segregation_energy_counted": {"about": "That difference plus the segregation energy is the change in the activation energy of the flux of Mg, while it's dilute and in equilibrium with the perfect crystal. A strongly bound one soon fills its sites, and then gains less.", "easiest_direction_less_the_perfect_crystal_eV": {"r²SCAN": -1.82, "PBEsol": -1.85, "RPBE": -1.73}, "agreement": "The methods agree on the sign. In r²SCAN, PBEsol and RPBE that flux has a lower activation energy along the interface. They span 0.12 eV, or 6% of the largest."}, "log10_rates": {"about": "The common logarithm of (kT/h) exp(−E/kT), per second, with that activation energy as E. The prefactor is assumed, and entropies and correlation are left out, so it may be off by a few powers of ten.", "at_100_C": {"easiest direction": {"r²SCAN": -23.0, "PBEsol": -29.4, "RPBE": -19.3, "spread": 10.1}, "perfect crystal": {"r²SCAN": -35.6, "PBEsol": -40.1, "RPBE": -31.8, "spread": 8.3}}, "at_400_C": {"easiest direction": {"r²SCAN": -6.8, "PBEsol": -10.3, "RPBE": -4.7, "spread": 5.6}, "perfect crystal": {"r²SCAN": -13.7, "PBEsol": -16.2, "RPBE": -11.6, "spread": 4.6}}}}, "structures": {"of": "Mg in place of Rh, with one Rh vacancy, at the interface, relaxed in r²SCAN", "cell_A": [[13.4368, 0.0, 0.0], [-6.7184, 11.6366, 0.0], [0.0, 0.0, 22.7301]], "interface_at_z_A": 11.37, "symbols": "Si Si Si N N N N Si Si Si N N N N Si Si Si N N N N Si Si Si N N N N Si Si Si N N N N Si Si Si N N N N Rh Rh Rh Rh Rh Rh Rh Rh Rh Rh Rh Rh Rh Rh Rh Rh Rh Rh Rh Rh Rh Rh Rh Rh Rh Si Si Si N N N N Si Si Si N N N N Si Si Si N N N N Si Si Si N N N N Si Si Si N N N N Si Si Si N N N N Si Si Si N N N N Si Si Si N N N N Si Si Si N N N N Si Si Si N N N N Si Si Si N N N N Si Si Si N N N N Si Si Si N N N N Si Si Si N N N N Si Si Si N N N N Si Si Si N N N N Si Si Si N N N N Si Si Si N N N N Rh Rh Rh Rh Rh Rh Rh Rh Rh Rh Rh Rh Rh Rh Rh Rh Rh Rh Rh Rh Rh Rh Rh Rh Rh Rh Rh Rh Rh Rh Rh Rh Rh Rh Rh Rh Rh Rh Rh Rh Rh Rh Rh Rh Rh Rh Rh Rh Rh Rh Rh Rh Rh Rh Rh Rh Rh Rh Rh Rh Rh Rh Rh Rh Rh Rh Rh Rh Rh Rh Rh Rh Rh Rh Rh Rh Rh Rh Rh Rh Rh Rh Rh Rh Rh Rh Rh Rh Rh Rh Rh Rh Rh Rh Rh Rh Rh Rh Mg", "lowest_form_A": [[5.54, 6.32, 21.01], [5.15, 9.35, 21.0], [2.75, 7.55, 20.96], [4.5, 7.74, 21.07], [11.21, 1.06, 20.9], [6.91, 1.42, 20.9], [2.03, 9.16, 20.9], [-1.2, 10.26, 21.0], [5.16, 1.6, 20.96], [-4.02, 11.43, 21.01], [-2.27, 11.63, 21.07], [4.49, 4.95, 20.89], [0.19, 5.29, 20.89], [2.04, 1.4, 20.89], [-1.2, 2.49, 20.96], [-1.53, 5.52, 21.01], [9.48, 3.67, 21.0], [-2.23, 3.91, 21.07], [-2.25, 8.87, 20.9], [6.88, 9.14, 20.9], [8.8, 5.27, 20.9], [7.87, 1.4, 22.33], [1.57, 10.0, 22.33], [10.71, 0.25, 22.33], [8.96, 0.0, 22.29], [2.17, 6.68, 22.28], [6.59, 6.1, 22.42], [4.6, 10.22, 22.42], [1.18, 5.32, 22.3], [1.52, 2.25, 22.3], [4.01, 4.08, 22.3], [2.24, 3.88, 22.2], [-4.73, 10.64, 22.42], [-0.17, 10.3, 22.42], [4.7, 2.54, 22.28], [7.78, 9.15, 22.37], [8.34, 6.04, 22.37], [-2.68, 8.09, 22.37], [-4.48, 7.76, 22.28], [9.01, 2.75, 22.42], [-0.16, 2.42, 22.28], [-1.86, 6.54, 22.42], [-5.71, 11.63, 1.37], [-0.47, 2.35, 1.54], [-1.8, 4.59, 1.66], [-3.11, 6.84, 1.65], [-4.36, 9.4, 1.65], [3.65, 0.03, 1.66], [2.27, 2.32, 1.72], [0.87, 4.64, 1.72], [-0.51, 6.89, 1.37], [-1.77, 9.26, 1.48], [-0.43, 11.61, 1.4], [4.92, 2.31, 1.54], [3.58, 4.69, 1.72], [2.26, 6.99, 1.54], [0.9, 9.22, 1.62], [8.96, 0.0, 1.68], [7.53, 2.38, 1.62], [6.22, 4.76, 1.37], [4.87, 7.02, 1.66], [3.6, 9.34, 1.4], [11.73, 0.05, 1.62], [10.27, 2.33, 1.4], [8.9, 4.66, 1.48], [7.47, 7.04, 1.65], [6.3, 9.36, 1.48], [5.6, 6.36, 12.31], [5.21, 9.5, 12.32], [2.82, 7.52, 12.35], [4.59, 7.83, 12.38], [11.25, 1.24, 12.4], [6.79, 1.46, 12.37], [2.16, 9.1, 12.37], [-1.2, 10.28, 12.3], [5.13, 1.81, 12.28], [-4.04, 11.57, 12.24], [-2.27, 11.76, 12.23], [4.47, 5.01, 12.29], [0.14, 5.27, 12.26], [2.0, 1.53, 12.26], [-1.21, 2.63, 12.38], [-1.59, 5.59, 12.31], [9.28, 3.78, 12.33], [11.07, 3.99, 12.38], [-2.2, 8.87, 12.3], [6.94, 9.34, 12.24], [8.71, 5.39, 12.34], [7.88, 1.44, 13.67], [1.55, 10.06, 13.65], [10.69, 0.28, 13.68], [8.95, 0.05, 13.6], [2.24, 6.69, 13.76], [6.51, 6.38, 13.79], [4.71, 10.32, 13.75], [1.17, 5.32, 13.67], [1.5, 2.31, 13.71], [3.96, 4.15, 13.72], [2.22, 3.92, 13.52], [-4.49, 10.7, 13.71], [-0.2, 10.25, 13.72], [4.64, 2.56, 13.78], [7.94, 9.29, 13.66], [8.24, 6.26, 13.73], [-2.74, 8.01, 13.7], [-4.49, 7.86, 13.66], [8.87, 2.89, 13.75], [-0.21, 2.57, 13.8], [-2.03, 6.42, 13.76], [5.5, 6.4, 15.2], [5.19, 9.43, 15.17], [2.71, 7.62, 15.18], [4.46, 7.82, 15.15], [11.18, 1.08, 15.17], [6.93, 1.46, 15.16], [1.99, 9.21, 15.15], [-1.2, 10.26, 15.16], [5.19, 1.65, 15.17], [-3.98, 11.51, 15.16], [4.48, 0.05, 15.13], [4.46, 4.97, 15.18], [0.21, 5.35, 15.14], [1.99, 1.47, 15.16], [-1.23, 2.5, 15.2], [-1.54, 5.53, 15.18], [9.42, 3.74, 15.18], [11.17, 3.93, 15.16], [-2.23, 8.84, 15.16], [6.95, 9.26, 15.13], [8.72, 5.36, 15.17], [7.91, 1.45, 16.59], [1.52, 10.06, 16.59], [10.69, 0.22, 16.6], [8.95, 0.03, 16.59], [2.22, 6.76, 16.61], [6.49, 6.36, 16.64], [4.71, 10.26, 16.62], [1.19, 5.34, 16.59], [1.52, 2.3, 16.6], [3.98, 4.1, 16.61], [2.23, 3.91, 16.57], [-4.49, 10.65, 16.6], [-0.23, 10.24, 16.62], [4.71, 2.5, 16.62], [7.92, 9.22, 16.58], [8.24, 6.19, 16.62], [-2.74, 7.99, 16.6], [-4.48, 7.8, 16.6], [8.93, 2.89, 16.62], [-0.24, 2.48, 16.63], [-2.01, 6.38, 16.63], [5.52, 6.36, 18.09], [5.18, 9.39, 18.07], [2.72, 7.59, 18.06], [4.47, 7.78, 18.08], [11.2, 1.05, 18.05], [6.94, 1.46, 18.04], [1.99, 9.2, 18.04], [-1.2, 10.24, 18.07], [5.18, 1.63, 18.06], [-4.0, 11.46, 18.07], [4.47, 0.02, 18.08], [4.49, 4.93, 18.05], [0.21, 5.34, 18.03], [1.99, 1.43, 18.04], [-1.21, 2.48, 18.07], [-1.54, 5.52, 18.08], [9.44, 3.71, 18.07], [-2.25, 3.91, 18.09], [-2.23, 8.81, 18.05], [6.94, 9.22, 18.03], [8.72, 5.32, 18.05], [7.92, 1.43, 19.48], [1.52, 10.04, 19.48], [10.7, 0.19, 19.48], [8.96, 0.01, 19.51], [2.23, 6.74, 19.49], [6.51, 6.33, 19.54], [4.7, 10.22, 19.52], [1.2, 5.32, 19.47], [1.52, 2.28, 19.48], [3.99, 4.07, 19.48], [2.24, 3.89, 19.49], [-4.5, 10.61, 19.52], [-0.23, 10.23, 19.52], [4.71, 2.47, 19.5], [7.91, 9.18, 19.48], [8.26, 6.16, 19.5], [-2.74, 7.97, 19.49], [-4.48, 7.77, 19.51], [8.96, 2.86, 19.52], [-0.23, 2.46, 19.5], [-2.01, 6.37, 19.53], [-4.48, 10.87, 3.8], [0.88, 1.51, 3.76], [-0.46, 3.82, 3.83], [-1.77, 6.17, 3.8], [-3.1, 8.5, 3.75], [-1.77, 10.85, 3.8], [3.63, 1.54, 3.82], [2.25, 3.86, 3.89], [0.89, 6.2, 3.77], [-0.44, 8.5, 3.8], [0.89, 10.84, 3.79], [6.29, 1.51, 3.69], [4.95, 3.86, 3.76], [3.56, 6.23, 3.83], [2.25, 8.54, 3.69], [3.6, 10.84, 3.8], [8.96, 1.54, 3.8], [7.6, 3.86, 3.82], [6.25, 6.18, 3.81], [4.91, 8.53, 3.8], [6.28, 10.85, 3.82], [11.62, 1.54, 3.69], [10.3, 3.84, 3.8], [8.93, 6.16, 3.75], [7.61, 8.55, 3.75], [-3.13, 10.04, 5.95], [2.23, 0.76, 5.95], [0.89, 3.08, 6.05], [-0.42, 5.41, 5.96], [-1.78, 7.72, 5.96], [-0.46, 10.05, 5.98], [4.95, 0.75, 5.98], [3.59, 3.05, 6.05], [2.26, 5.4, 6.04], [0.91, 7.73, 5.98], [2.23, 10.05, 5.95], [7.63, 0.76, 5.95], [6.27, 3.06, 5.99], [4.92, 5.37, 5.96], [3.57, 7.74, 6.0], [4.93, 10.05, 6.0], [10.32, 0.74, 5.95], [8.98, 3.09, 5.98], [7.61, 5.4, 5.97], [6.28, 7.73, 5.97], [-5.82, 10.06, 5.97], [12.98, 0.75, 5.99], [11.66, 3.05, 5.99], [10.3, 5.4, 5.96], [-4.48, 7.72, 5.88], [-1.82, 9.3, 8.17], [3.54, -0.01, 8.09], [2.25, 2.27, 8.26], [0.93, 4.62, 8.21], [-0.42, 6.97, 8.14], [0.85, 9.28, 8.17], [6.29, 0.0, 8.13], [4.93, 2.28, 8.26], [3.59, 4.56, 8.22], [2.24, 6.91, 8.28], [3.56, 9.24, 8.15], [8.98, -0.04, 8.13], [7.68, 2.32, 8.16], [6.27, 4.57, 8.15], [4.92, 6.88, 8.11], [6.27, 9.23, 8.17], [4.95, 11.54, 8.22], [10.36, 2.27, 8.16], [9.0, 4.63, 8.18], [7.65, 6.96, 8.14], [-4.47, 9.22, 8.12], [0.88, -0.02, 8.15], [-0.41, 2.29, 8.28], [-1.74, 4.63, 8.11], [-3.18, 6.97, 8.13], [-0.52, 8.56, 10.41], [-1.85, 11.06, 10.23], [0.81, 6.19, 10.48], [2.11, 8.54, 10.36], [0.87, 10.83, 10.32], [6.48, 1.53, 10.32], [5.01, 3.77, 10.62], [3.46, 5.97, 10.52], [4.81, 8.33, 10.29], [3.57, 10.75, 10.35], [9.06, 1.49, 10.31], [7.74, 3.82, 10.39], [6.34, 6.12, 10.2], [7.6, 8.44, 10.46], [6.27, 10.7, 10.5], [11.65, 1.37, 10.38], [10.49, 3.81, 10.31], [8.98, 6.18, 10.46], [-3.14, 8.56, 10.47], [-4.52, 10.76, 10.17], [0.92, 1.39, 10.42], [-0.23, 3.79, 10.52], [-1.83, 6.25, 10.17], [2.43, 3.43, 11.17]], "top_of_the_easiest_route_A": [[5.54, 6.32, 21.01], [5.15, 9.35, 21.0], [2.75, 7.55, 20.96], [4.5, 7.74, 21.07], [11.21, 1.06, 20.9], [6.91, 1.42, 20.9], [2.03, 9.16, 20.9], [-1.2, 10.26, 21.0], [5.16, 1.6, 20.96], [-4.02, 11.43, 21.01], [-2.27, 11.63, 21.07], [4.49, 4.95, 20.89], [0.19, 5.29, 20.89], [2.04, 1.4, 20.89], [-1.2, 2.49, 20.96], [-1.53, 5.52, 21.01], [9.48, 3.67, 21.0], [-2.23, 3.91, 21.07], [-2.25, 8.87, 20.9], [6.88, 9.14, 20.9], [8.8, 5.27, 20.9], [7.87, 1.4, 22.33], [1.57, 10.0, 22.33], [10.71, 0.25, 22.33], [8.96, 0.0, 22.29], [2.17, 6.68, 22.28], [6.59, 6.1, 22.42], [4.6, 10.22, 22.42], [1.18, 5.32, 22.3], [1.52, 2.25, 22.3], [4.01, 4.08, 22.3], [2.24, 3.88, 22.2], [-4.73, 10.64, 22.42], [-0.17, 10.3, 22.42], [4.7, 2.54, 22.28], [7.78, 9.15, 22.37], [8.34, 6.04, 22.37], [-2.68, 8.09, 22.37], [-4.48, 7.76, 22.28], [9.01, 2.75, 22.42], [-0.16, 2.42, 22.28], [-1.86, 6.54, 22.42], [-5.71, 11.63, 1.37], [-0.47, 2.35, 1.54], [-1.8, 4.59, 1.66], [-3.11, 6.84, 1.65], [-4.36, 9.4, 1.65], [3.65, 0.03, 1.66], [2.27, 2.32, 1.72], [0.87, 4.64, 1.72], [-0.51, 6.89, 1.37], [-1.77, 9.26, 1.48], [-0.43, 11.61, 1.4], [4.92, 2.31, 1.54], [3.58, 4.69, 1.72], [2.26, 6.99, 1.54], [0.9, 9.22, 1.62], [8.96, 0.0, 1.68], [7.53, 2.38, 1.62], [6.22, 4.76, 1.37], [4.87, 7.02, 1.66], [3.6, 9.34, 1.4], [11.73, 0.05, 1.62], [10.27, 2.33, 1.4], [8.9, 4.66, 1.48], [7.47, 7.04, 1.65], [6.3, 9.36, 1.48], [5.69, 6.35, 12.3], [5.27, 9.54, 12.38], [2.97, 7.57, 12.37], [4.71, 7.85, 12.39], [11.36, 1.2, 12.42], [6.84, 1.5, 12.36], [2.38, 9.25, 12.31], [-1.01, 10.17, 12.29], [5.14, 1.63, 12.32], [-3.95, 11.41, 12.32], [-2.17, 11.55, 12.36], [4.52, 5.04, 12.26], [0.28, 5.57, 12.38], [2.12, 1.41, 12.3], [-0.94, 2.45, 12.35], [-1.42, 5.6, 12.34], [9.65, 3.77, 12.3], [11.46, 3.92, 12.31], [-2.05, 8.76, 12.23], [6.97, 9.41, 12.34], [8.98, 5.35, 12.36], [7.97, 1.5, 13.64], [1.67, 10.09, 13.69], [10.76, 0.29, 13.72], [9.02, 0.09, 13.62], [2.36, 6.78, 13.78], [6.62, 6.33, 13.76], [4.75, 10.32, 13.83], [1.3, 5.39, 13.71], [1.67, 2.34, 13.73], [4.03, 4.14, 13.67], [2.3, 3.96, 13.61], [-4.4, 10.63, 13.8], [-0.08, 10.17, 13.75], [4.68, 2.52, 13.75], [7.97, 9.27, 13.72], [8.37, 6.21, 13.7], [-2.67, 7.98, 13.67], [-4.42, 7.85, 13.62], [9.05, 2.9, 13.71], [-0.05, 2.5, 13.82], [-1.98, 6.39, 13.78], [5.6, 6.37, 15.18], [5.26, 9.42, 15.22], [2.82, 7.64, 15.21], [4.57, 7.8, 15.18], [11.26, 1.09, 15.2], [7.01, 1.51, 15.13], [2.1, 9.24, 15.17], [-1.12, 10.23, 15.17], [5.26, 1.66, 15.16], [-3.89, 11.49, 15.21], [4.58, 0.04, 15.15], [4.56, 4.95, 15.14], [0.3, 5.38, 15.16], [2.12, 1.46, 15.19], [-1.12, 2.5, 15.2], [-1.46, 5.53, 15.19], [9.52, 3.74, 15.17], [11.28, 3.92, 15.15], [-2.17, 8.82, 15.14], [7.0, 9.24, 15.18], [8.81, 5.35, 15.18], [7.97, 1.47, 16.58], [1.58, 10.07, 16.61], [10.75, 0.23, 16.61], [9.01, 0.04, 16.59], [2.29, 6.77, 16.62], [6.55, 6.35, 16.64], [4.76, 10.26, 16.65], [1.25, 5.34, 16.61], [1.59, 2.3, 16.62], [4.04, 4.1, 16.58], [2.29, 3.92, 16.59], [-4.43, 10.64, 16.64], [-0.17, 10.22, 16.63], [4.77, 2.5, 16.61], [7.98, 9.21, 16.62], [8.31, 6.18, 16.61], [-2.68, 7.98, 16.59], [-4.43, 7.79, 16.6], [9.0, 2.89, 16.61], [-0.16, 2.48, 16.64], [-1.95, 6.38, 16.63], [5.56, 6.36, 18.08], [5.22, 9.39, 18.09], [2.77, 7.6, 18.08], [4.52, 7.78, 18.1], [11.24, 1.06, 18.06], [6.98, 1.47, 18.02], [2.04, 9.2, 18.05], [-1.17, 10.24, 18.07], [5.22, 1.63, 18.05], [-3.95, 11.46, 18.1], [4.51, 0.02, 18.08], [4.54, 4.93, 18.04], [0.25, 5.35, 18.04], [2.04, 1.43, 18.06], [-1.17, 2.49, 18.07], [-1.5, 5.52, 18.08], [9.49, 3.71, 18.07], [-2.2, 3.91, 18.09], [-2.19, 8.81, 18.05], [6.97, 9.22, 18.05], [8.76, 5.31, 18.06], [7.94, 1.44, 19.48], [1.54, 10.04, 19.48], [10.72, 0.2, 19.48], [8.97, 0.01, 19.51], [2.25, 6.74, 19.49], [6.53, 6.33, 19.54], [4.72, 10.22, 19.53], [1.22, 5.32, 19.48], [1.54, 2.28, 19.48], [4.01, 4.08, 19.47], [2.26, 3.89, 19.49], [-4.48, 10.61, 19.53], [-0.21, 10.23, 19.53], [4.73, 2.47, 19.49], [7.93, 9.18, 19.5], [8.27, 6.16, 19.5], [-2.71, 7.97, 19.48], [-4.46, 7.77, 19.52], [8.98, 2.86, 19.52], [-0.21, 2.47, 19.51], [-1.99, 6.37, 19.53], [-4.51, 10.86, 3.8], [0.85, 1.51, 3.76], [-0.5, 3.82, 3.83], [-1.81, 6.18, 3.8], [-3.13, 8.51, 3.75], [-1.8, 10.84, 3.81], [3.6, 1.53, 3.83], [2.2, 3.85, 3.89], [0.84, 6.2, 3.79], [-0.48, 8.5, 3.81], [0.85, 10.83, 3.79], [6.26, 1.51, 3.68], [4.91, 3.85, 3.77], [3.53, 6.23, 3.84], [2.22, 8.53, 3.69], [3.56, 10.83, 3.81], [8.93, 1.54, 3.77], [7.56, 3.89, 3.78], [6.21, 6.19, 3.78], [4.87, 8.53, 3.8], [6.24, 10.84, 3.82], [11.59, 1.53, 3.68], [10.27, 3.84, 3.78], [8.89, 6.18, 3.73], [7.57, 8.56, 3.76], [-3.18, 10.06, 5.96], [2.17, 0.77, 5.95], [0.82, 3.07, 6.03], [-0.5, 5.39, 5.98], [-1.84, 7.72, 5.98], [-0.5, 10.05, 6.0], [4.9, 0.76, 6.0], [3.54, 3.05, 6.03], [2.18, 5.4, 6.03], [0.85, 7.72, 6.0], [2.17, 10.02, 5.94], [7.57, 0.74, 5.92], [6.22, 3.05, 5.93], [4.86, 5.38, 5.95], [3.5, 7.73, 6.0], [4.87, 10.04, 6.02], [10.26, 0.73, 5.93], [8.91, 3.08, 5.94], [7.54, 5.41, 5.94], [6.22, 7.74, 5.95], [-5.87, 10.07, 5.98], [12.92, 0.75, 5.98], [11.58, 3.04, 5.96], [10.24, 5.41, 5.93], [-4.53, 7.74, 5.88], [-1.87, 9.3, 8.17], [3.48, -0.0, 8.09], [2.15, 2.29, 8.19], [0.76, 4.59, 8.23], [-0.51, 6.95, 8.16], [0.79, 9.26, 8.21], [6.23, -0.01, 8.17], [4.87, 2.3, 8.3], [3.51, 4.6, 8.19], [2.17, 6.9, 8.28], [3.5, 9.23, 8.21], [8.91, -0.08, 8.02], [7.58, 2.31, 8.08], [6.2, 4.54, 8.11], [4.88, 6.89, 8.1], [6.22, 9.22, 8.19], [4.86, 11.5, 8.27], [10.29, 2.21, 8.09], [8.87, 4.7, 8.06], [7.59, 6.97, 8.1], [-4.54, 9.25, 8.17], [0.79, -0.03, 8.14], [-0.54, 2.24, 8.25], [-1.92, 4.59, 8.11], [-3.24, 6.99, 8.14], [-0.63, 8.34, 10.5], [-1.96, 11.07, 10.26], [3.44, 1.71, 10.55], [2.05, 3.83, 10.32], [0.7, 6.06, 10.47], [1.95, 8.4, 10.42], [0.6, 10.68, 10.51], [6.5, 1.66, 10.33], [4.89, 3.91, 10.48], [3.37, 6.03, 10.57], [4.82, 8.24, 10.27], [8.92, 0.89, 10.28], [9.17, 3.32, 10.13], [6.34, 6.06, 10.16], [6.2, 10.72, 10.42], [10.22, -1.2, 10.83], [11.38, 1.31, 10.39], [8.91, 5.99, 10.44], [-3.16, 8.6, 10.41], [-4.59, 10.87, 10.2], [0.78, 1.5, 10.65], [-0.77, 3.78, 10.36], [-1.95, 6.16, 10.19], [7.63, 8.39, 10.68]]}, "notes_on_the_results": {"doubts": ["For Mg as an interstitial, or on a site beside an interstitial Rh atom, at the interface: it probably lies lower just beyond the searched zone, so it may not stay at the interface."]}, "run_times": ["search for forms and paths on the learned potential PET-MAD, 19 runs (107 to 294 atoms): 2 to 2,919 s each on 8 vCPUs (AMD EPYC, AMD EPYC 9755, Intel Xeon).", "search for forms and paths on the learned potential PET-MAD, 3 runs (292 to 294 atoms): 39 to 12,505 s each on 16 vCPUs (AMD EPYC, AMD EPYC 9755, Intel Xeon).", "force constants on the learned potential PET-MAD, from which DFT's optimiser starts, 17 runs (292 to 294 atoms): 99 to 874 s each on 8 vCPUs (AMD EPYC, AMD EPYC 9755, Intel Xeon).", "r²SCAN relaxations of forms, paths and saddles in the DFT code, 21 runs (292 to 294 atoms): 16 to 182 s each on one H100.", "r²SCAN single point, with a search for lower electronic states, in the DFT code, 28 runs (107 to 294 atoms): 36 to 150 s each on one H100.", "PBEsol stresses of the perfect crystal, for its lattice, in the DFT code (1 atoms): 6 s on 16 vCPUs (AMD EPYC).", "PBEsol single point, with a search for lower electronic states, in the DFT code, 12 runs (107 to 294 atoms): 23 to 58 s each on one H100.", "RPBE stresses of the perfect crystal, for its lattice, in the DFT code (1 atoms): 5 s on 16 vCPUs (AMD EPYC).", "RPBE single point, with a search for lower electronic states, in the DFT code, 12 runs (107 to 294 atoms): 23 to 60 s each on one H100.", "r²SCAN single point, with a search for lower electronic states, in the DFT code (293 atoms): 112 s on one H200.", "PBEsol single point, with a search for lower electronic states, in the DFT code, 2 runs (108 to 293 atoms): 21 to 47 s each on one H200.", "RPBE single point, with a search for lower electronic states, in the DFT code, 2 runs (108 to 293 atoms): 22 to 56 s each on one H200.", "r²SCAN relaxations of forms, paths and saddles in the DFT code, 8 runs (107 to 108 atoms): 260 to 722 s each on 8 vCPUs (AMD EPYC, AMD EPYC 9755, Intel Xeon, Intel Xeon 6975P-C)."]}